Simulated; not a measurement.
{"formula": "AgAu3S2", "space_group": "R-3m", "property": "band gap under pressure", "method": {"name": "r²SCAN+rVV10, from cells of slightly less and more volume with the shape and atoms relaxed, at 0 K", "program": "dft", "known_error": "In our tests of r²SCAN on nine mostly stiff crystals without moments, the gap's dE/d ln V was on average 1.0 eV from the measured one and its dE/dP 7 meV per GPa, though a soft crystal's error per GPa can be many times that."}, "notes": ["The slopes leave out spin–orbit coupling, which can change them.", "The remaining notes are on the crystal's structure and ground state.", "r²SCAN+rVV10 puts Cu's and Ag's filled d levels too high, so such a compound's gap is typically 0.6 to 1.1 eV too narrow, and can close.", "With spin–orbit coupling a gap in r²SCAN+rVV10 is usually too narrow, so it needn't be nearer the real one than the gap without."], "caution": "The crystal's structure or ground state is in some doubt; see the notes after the results.", "structure": {"cell": {"a": 6.432, "c": 11.387}, "sites": [["Ag", "3a", 0, 0, 0], ["Au", "9e", 0.5, 0, 0], ["S", "6c", 0, 0, 0.2143]], "relaxed_in": "r²SCAN+rVV10", "starting_structure": "a calculated one, made by putting other elements into a structure from the Materials Project or the Crystallography Open Database and relaxing it with the learned potential PET-OMat"}, "values": {"gap_slope_with_pressure_meV_per_GPa": -192, "gap_slope_with_log_volume_eV": 6.54, "least_direct_gap_slope_with_log_volume_eV": 6.51, "hydrostatic_bulk_modulus_GPa": 34.1}, "ground_state": {"method": "r²SCAN+rVV10", "program": "dft", "energy_above_hull_meV_per_atom": 34, "band_gap_eV": 1.85, "band_gap_with_spin_orbit_eV": 1.54, "magnetic_order": "none"}, "notes_on_the_results": {"notes": ["With 2% less and more volume (steps of 0.02 in ln V), and the shape and atoms relaxed, the pressure changes by +0.75 and −0.61 GPa, which is a bulk modulus of 34.1 GPa. Each 1% of volume changes a by 0.79% and c by −0.58%.", "The r²SCAN+rVV10 gap changes by −133 meV when squeezed and by +129 meV when stretched, so dE/d ln V is 6.54 eV and dE/dP is −191.9 meV per GPa.", "The least direct gap changes by −131 meV when squeezed and by +129 meV when stretched, so its dE/d ln V is 6.51 eV and its dE/dP is −190.9 meV per GPa.", "The remaining notes are on the crystal's structure and ground state.", "The crystal's relaxation moved far from the starting structure."]}, "run_times": {"this_property": ["r²SCAN+rVV10 relaxation in a fixed cell, 7 runs (6 atoms, 7×7×7 k-mesh): from 7 s (2 steps) to 8 s (3 steps) on 16 vCPUs (AMD EPYC), summing to 51 s.", "r²SCAN+rVV10 single point with band energies, 3 runs (6 atoms, bands at 44 k-points): from 8 s (80 k-points) to 8 s (72 k-points) on 4 vCPUs (AMD EPYC), summing to 24 s.", "Together these used 15 vCPU-minutes."]}}